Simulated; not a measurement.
{"step": "Al(N(CH3)2)2F* → Al(N(CH3)2)F* + N(CH3)2*", "face": "RuAl(110)", "about": "Part of a network of reactions for the thermal atomic layer deposition of RuAl on itself. The slab was cut from the crystal at rev-vdW-DF2's lattice (a = 2.993 Å), and is 6.3 Å thick, with its lowest 50% of atoms held and Al and Ru outermost. In rev-vdW-DF2 its surface energy is 42% above that of the lowest face that was tried, (100), at chemical potentials midway between those of the film's equilibria with its two neighbouring solids. In rev-vdW-DF2's tests of this slab with Cl, CO and an adatom, a finer k-mesh than the energies' moved an energy of adsorption by up to 0.007 eV (0.4%), a wider cell (where the site was the same) by 0.01 eV (0.6%), and more held layers by 0.05 eV (2.7%), where the percentages are of those energies' mean size. The clean slab has no moment in rev-vdW-DF2, but r²SCAN+rVV10 has a magnetic state that is 1 meV an atom lower, which isn't used.", "method": "Plane-wave PAW DFT in our DFT code. rev-vdW-DF2 made the structures and vibrations, from starts that learned potentials proposed, and r²SCAN+rVV10, optB88-vdW and RPBE are single points on those structures. optB88-vdW is close kin to rev-vdW-DF2, so their agreement shows little, and RPBE has no dispersion, so it binds large fragments too weakly. A star marks what is adsorbed. Each fragment is alone in its cell on a clean face, where a film that grows is crowded and rough. Energies are electronic, with no zero-point energy unless they say so. The slab is Al32Ru32, with its lowest 32 atoms held, in a cell of 1.01 nm² by 22.5 Å, with a dipole correction. Its k-mesh is 2×2 shifted for structures and 3×3 for energies, which are extrapolated from a Gaussian smearing of 0.2 eV. Each energy had a search for lower electronic states. rev-vdW-DF2's also tested for a magnet, and the other methods have spin only where it found one. Wavenumbers are with the slab held still, so by the reduced mass the stretch of a bond to one of its atoms is too low, by up to about half where that atom is much the lighter. Reactants and products are each at their lowest found, and apart, from runs that aren't among those timed here. Free molecules and solids were relaxed in rev-vdW-DF2 too, in cells and meshes of their own, and each method has one cutoff for them and the slab. Atoms count as bonded within 1.22 times the sum of their covalent radii plus 0.1 Å, and hollows of different stacking aren't told apart.", "search": "The learned potential PET-MAD began 18 scans and 40 guesses with the bonds half made, and refined the lowest, which it also tried at 24 other places. Another learned potential climbed from 32 copies of the lowest tops. DFT tried 4 of the lowest paths, and a lower one may exist. Moves between sites and conformers are taken to be faster than the step. One calculator jumped between all these structures, which is the likely cause of any warning on its trajectory's energy.", "known_errors": ["Against 15 barriers of small molecules on Ru, Rh, Ir and NiAl, derived from measurements (three are those of functionals that match molecular beams, one of them RPBE), the mean absolute error was 0.41 eV (46% of the mean size) in rev-vdW-DF2, 0.50 (55%) in r²SCAN+rVV10, 0.35 (39%) in optB88-vdW and 0.16 (18%) in RPBE. On average rev-vdW-DF2 put the 7 from the gas 0.56 eV (77%) too low, the 5 splittings on the surface 0.29 eV (31%) too low and the 3 recombinations 0.28 eV (22%) too high. In rev-vdW-DF2, 29 differences between them of over 0.2 eV (0.87 on average) were 58% off, and 86% had the right sign. So rev-vdW-DF2 missed our pass mark (0.2 eV and 25%, with differences under 50% off and 85% right in sign). RPBE met it. Trends between faces are barely tested. No measured case had a halogen, a precursor or a large ligand, or was on Mo or a silicide.", "In all 26 whole reactions that were checked against tabulated enthalpies (of metal halides, carbonyls and RuO₄), all four methods put the way from the gaseous precursor to the film too far uphill, by a mean 1.6 to 1.9 eV a molecule (47% to 57% of the mean size). Their spread doesn't show this error, and how it's shared among the steps is unknown.", "A random 162 steps were searched again on PET-MAD alone, about three times as hard and from another seed. In rev-vdW-DF2 its top was over 0.1 eV lower (about 14% of a typical barrier) in 24, and that much higher in 11. Only 10 of the lower ones were converged saddles that lead to the products, and those were at most 0.5 eV lower.", "As a test of the program alone, VASP made r²SCAN+rVV10 single points on the same structures for 1099 steps of smaller fragments without spin. Its barriers differed from our DFT code's by a mean 0.004 eV (0.6% of their mean size), and by at most 0.03."], "outcome": "The top is a saddle that was converged on DFT's forces, with a negative curvature along its mode. DFT relaxations from its two sides gave the structures before and after it. Those could stop at 0.05 eV/Å, so either may be a shelf and no true minimum.", "top_above_the_reactants_eV": {"rev-vdW-DF2": 0.54, "r²SCAN+rVV10": 0.58, "optB88-vdW": 0.59, "RPBE": 0.72, "range": "0.18 eV, 30% of their mean size (0.05 eV without RPBE)"}, "top_above_the_free_molecule_eV": {"rev-vdW-DF2": -2.34, "r²SCAN+rVV10": -2.68, "optB88-vdW": -2.3, "RPBE": -0.47, "range": "2.21 eV, 113% of their mean size (0.38 eV without RPBE)", "signs": "agree"}, "reaction_energy_eV": {"rev-vdW-DF2": 0.36, "r²SCAN+rVV10": 0.45, "optB88-vdW": 0.44, "RPBE": 0.37, "range": "0.09 eV, 22% of their mean size (0.09 eV without RPBE)", "signs": "agree"}, "rates": {"about": "By transition-state theory, at kT/h over the highest in free energy of the top and the two sides, with no tunnelling, diffusion or count of equivalent paths. Where two fragments meet, a constant is per site, and is to be multiplied by both coverages. The adsorbate's atoms vibrate harmonically on a rigid slab, with imaginary modes and those under 50 cm⁻¹ raised to that, which understates the entropy of what is loosely bound.", "°C": [200, 300, 400], "forward": {"rev-vdW-DF2_zero_point_change_to_the_top_eV": -0.05, "rev-vdW-DF2_prefactor_over_the_top_at_300_°C_per_s": "2.9e+12", "log10_rate_constant_per_s": {"rev-vdW-DF2": [7.2, 8.1, 8.8], "r²SCAN+rVV10": [6.8, 7.8, 8.5], "optB88-vdW": [6.6, 7.7, 8.4], "RPBE": [5.3, 6.6, 7.5], "range": [1.9, 1.5, 1.3], "range_without_RPBE": [0.6, 0.4, 0.4]}}, "backward": {"rev-vdW-DF2_zero_point_change_to_the_top_eV": 0.01, "rev-vdW-DF2_prefactor_over_the_top_at_300_°C_per_s": "5.5e+11", "log10_rate_constant_per_s": {"rev-vdW-DF2": [9.8, 10.1, 10.3], "r²SCAN+rVV10": [10.3, 10.6, 10.7], "optB88-vdW": [10.0, 10.3, 10.5], "RPBE": [8.0, 8.6, 9.1], "range": [2.3, 2.0, 1.6], "range_without_RPBE": [0.5, 0.5, 0.4]}}, "from_the_gas": {"about": "Of an ideal gas that is trapped at every collision, and then either leaves or takes this step, on 15 sites a nm².", "collisions_per_site_and_s_at_10_Pa": [7000.0, 6300.0, 5800.0], "log10_chance_per_collision": {"rev-vdW-DF2": [0.0, 0.0, 0.0], "r²SCAN+rVV10": [0.0, 0.0, 0.0], "optB88-vdW": [0.0, 0.0, 0.0], "RPBE": [-2.4, -3.2, -3.7], "range": [2.4, 3.2, 3.7], "range_without_RPBE": [0.0, 0.0, 0.0]}}}, "in_rev-vdW-DF2": {"apart": {"Al(N(CH3)2)2F*": "Al to 1 Al and 2 Ru; N to 1 Ru (×2)", "Al(N(CH3)2)F*": "Al to 2 Al and 2 Ru; N to 1 Ru", "N(CH3)2*": "H to 1 Ru; N to 1 Al and 1 Ru"}, "along_the_path": {"before": {"eV_against_the_top_on_the_structures_mesh": -0.02, "parting_Al1–N6_Å": 2.15, "bonded": "Al to 1 Al and 2 Ru; N to 1 Al and 1 Ru; N to 1 Ru"}, "top": {"eV_against_the_top_on_the_structures_mesh": 0.0, "parting_Al1–N6_Å": 2.43, "bonded": "Al to 1 Al and 2 Ru; N to 1 Al and 1 Ru; N to 1 Ru"}, "after": {"eV_against_the_top_on_the_structures_mesh": -0.15, "parting_Al1–N6_Å": 3.36, "bonded": "Al to 2 Al and 2 Ru; H to 1 Ru; N to 1 Al and 1 Ru; N to 1 Ru"}}, "at_the_top": {"bonds_to_the_slab_Å": {"Al1–Ru(s)": [2.49, 2.78], "Al1–Al(s)": [2.64], "N6–Al(s)": [2.19], "N6–Ru(s)": [2.38], "N15–Ru(s)": [2.21]}, "own_bonds_Å": {"Al1–N6": 2.43, "C2–N6": 1.48, "N6–C7": 1.49, "Al1–N15": 1.93, "C11–N15": 1.48, "N15–C16": 1.47, "Al1–F20": 1.69}, "bader_charge_e": -0.0, "bader_charges_e": {"Al1": 2.18, "C2": 0.29, "N6": -1.25, "C7": 0.28, "C11": 0.3, "N15": -1.25, "C16": 0.32, "F20": -0.88}, "work_function_eV": {"clean": 4.91, "with_it": 4.45}, "d_band_centre_of_the_bonded_atoms_when_clean_eV": -0.83, "largest_move_of_a_slab_atom_Å": 0.2, "wavenumbers_cm-1": "67i 65 81 88 103 141 167 173 182 209 225 230 248 262 292 316 328 343 372 410 476 484 531 750 848 902 987 1008 1047 1066 1072 1100 1105 1121 1156 1195 1327 1380 1388 1403 1407 1410 1414 1425 1426 1429 1440 1458 2577 2863 2873 2887 2893 2913 2935 2951 2966 2974 2986 3026", "structure_Å": "Al1 0.00 0.00 2.09; C2 3.10 -1.11 2.55; H3 3.79 -1.94 2.74; H4 2.91 -0.58 3.50; H5 3.63 -0.33 1.91; N6 1.85 -1.57 1.93; C7 1.27 -2.58 2.87; H8 1.21 -2.16 3.88; H9 0.25 -2.86 2.56; H10 1.90 -3.48 2.88; C11 -0.45 2.59 3.05; H12 -0.45 2.37 4.13; H13 -1.45 2.33 2.65; H14 -0.30 3.67 2.89; N15 0.61 1.81 2.37; C16 1.87 2.14 3.05; H17 2.71 1.57 2.64; H18 2.11 3.21 2.92; H19 1.79 1.93 4.14; F20 -0.56 -0.49 3.61; Al(s) 1.46 -0.63 -0.01; Ru(s) 0.68 1.89 0.16; Ru(s) -1.15 -0.66 -0.02; Ru(s) 2.41 -2.97 0.08"}}, "notes": ["No barrier was sought between the gas and its adsorbed state."], "run_times": ["a search for a fragment's poses with the learned potential PET-MAD (84 atoms): 602 s on 16 vCPUs (Intel Xeon).", "a search for a step's saddles with the learned potential PET-MAD (84 atoms): 514 s on 16 vCPUs (Intel Xeon).", "rev-vdW-DF2 search for a saddle and its ends in our DFT code, with the learned potential PET-MAD choosing the steps, 2 runs (84 atoms): 361 to 651 s each on 16 vCPUs (AMD EPYC, Intel Xeon).", "rev-vdW-DF2 relaxation of a slab in our DFT code (64 atoms): 22 s on 16 vCPUs (AMD EPYC).", "rev-vdW-DF2 single point on a slab in our DFT code, with a search for lower electronic states, 3 runs (64 to 84 atoms): 40 to 566 s each on 16 vCPUs (Intel Xeon).", "r²SCAN+rVV10 single point on a slab in our DFT code, with a search for lower electronic states, 2 runs (64 to 84 atoms): 60 to 95 s each on 16 vCPUs (AMD EPYC).", "optB88-vdW single point on a slab in our DFT code, with a search for lower electronic states, 2 runs (64 to 84 atoms): 58 to 61 s each on 16 vCPUs (Intel Xeon).", "RPBE single point on a slab in our DFT code, with a search for lower electronic states, 2 runs (64 to 84 atoms): 22 to 60 s each on 16 vCPUs (Intel Xeon).", "searches for saddles and their ends with a learned potential, and not DFT (84 atoms): 20 s on one shared H100.", "rev-vdW-DF2 force constants of an adsorbate by finite differences in our DFT code, 4 runs (84 atoms): 298 to 426 s each on 16 vCPUs (AMD EPYC, Intel Xeon)."]}